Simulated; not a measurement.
{"series": "Ions by the loss of Me from MMe2(dmp), in the gas", "what_changes": "the central atom, M", "about": "These values are gathered from the members' own records, and the series may have further members that aren't given here. A pair of members is compared in the methods that have both. The methods disagree on it if two put it in opposite orders, each by more than any stated margin, and it's otherwise too close to tell if one is within that margin. Signs are counted likewise. A percentage is null where the mean size is within the margin. Agreement between methods doesn't show that they're right.", "quantities": [{"quantity": "the threshold at 0 K of dissociative attachment, with the electron on what is lost, in eV", "methods_and_checks": ["A threshold is the least energy that an electron has to bring for the parts at rest, with no barrier or resonance calculated, and a negative one means that the step gives out energy. Single points in PySCF, in a triple-zeta basis with diffuse functions (quadruple zeta for CCSD(T)), on ωB97X-D3(BJ) structures, with a shared spin–orbit shift and, unless the value is vertical, zero-point energy. A member may never have been made. Each ion has the lowest form that any start reached. Other isomers weren't searched for, and may lie lower. Thresholds of attachment aren't checked against measurements."], "members": [{"member": "e⁻ + BMe2(dmp) → BMe(dmp) + CH3⁻", "ωB97M-V": 4.09, "PBE0-D3(BJ)": 3.95, "r²SCAN-D4": 3.78, "B2GP-PLYP-D3(BJ)": 4.01, "CCSD(T)": 4.0}, {"member": "e⁻ + AlMe2(dmp) → AlMe(dmp) + CH3⁻", "ωB97M-V": 3.75, "PBE0-D3(BJ)": 3.57, "r²SCAN-D4": 3.49, "B2GP-PLYP-D3(BJ)": 3.65, "CCSD(T)": 3.6}, {"member": "e⁻ + GaMe2(dmp) → GaMe(dmp) + CH3⁻", "ωB97M-V": 3.3, "PBE0-D3(BJ)": 3.28, "r²SCAN-D4": 3.17, "B2GP-PLYP-D3(BJ)": 3.34}, {"member": "e⁻ + InMe2(dmp) → InMe(dmp) + CH3⁻", "ωB97M-V": 2.8, "PBE0-D3(BJ)": 2.78, "r²SCAN-D4": 2.64, "B2GP-PLYP-D3(BJ)": 2.81, "CCSD(T)": 2.78}], "agreement": {"margin": 0.05, "all methods": {"on_each_member's_sign": {"agree": 4, "disagree": 0}, "on_each_pair's_order": {"agree": 6, "disagree": 0}}, "PBE0-D3(BJ) against ωB97M-V": {"on_each_member's_sign": {"agree": 4, "disagree": 0}, "on_each_pair's_order": {"agree": 6, "disagree": 0}, "mean_difference": -0.09, "mean_absolute_difference_as_percent_of_the_mean_size": 2.6, "mean_absolute_difference_in_changes_between_members_as_percent_of_their_mean_size": 13.9}, "r²SCAN-D4 against ωB97M-V": {"on_each_member's_sign": {"agree": 4, "disagree": 0}, "on_each_pair's_order": {"agree": 6, "disagree": 0}, "mean_difference": -0.215, "mean_absolute_difference_as_percent_of_the_mean_size": 6.2, "mean_absolute_difference_in_changes_between_members_as_percent_of_their_mean_size": 14.8}, "B2GP-PLYP-D3(BJ) against ωB97M-V": {"on_each_member's_sign": {"agree": 4, "disagree": 0}, "on_each_pair's_order": {"agree": 6, "disagree": 0}, "mean_difference": -0.0325, "mean_absolute_difference_as_percent_of_the_mean_size": 1.6, "mean_absolute_difference_in_changes_between_members_as_percent_of_their_mean_size": 11.8}, "CCSD(T) against ωB97M-V": {"on_each_member's_sign": {"agree": 3, "disagree": 0}, "on_each_pair's_order": {"agree": 3, "disagree": 0}, "mean_difference": -0.0867, "mean_absolute_difference_as_percent_of_the_mean_size": 2.4, "mean_absolute_difference_in_changes_between_members_as_percent_of_their_mean_size": 10.1}}}, {"quantity": "the threshold at 0 K of dissociative ionisation, in eV", "methods_and_checks": ["A threshold is the least energy that an electron has to bring for the parts at rest, with no barrier or resonance calculated, and a negative one means that the step gives out energy. Single points in PySCF, in a triple-zeta basis with diffuse functions (quadruple zeta for CCSD(T)), on ωB97X-D3(BJ) structures, with a shared spin–orbit shift and, unless the value is vertical, zero-point energy. A member may never have been made. Each ion has the lowest form that any start reached. Other isomers weren't searched for, and may lie lower. The check that follows covers only the members that are marked as within it. On 16 measured thresholds of dissociative ionisation (of halomethanes, three hydrides and three carbonyls), ωB97M-V is off by a mean of 0.25 eV (2.1%), which passes the limit of 3% that was set beforehand, as do its trends."], "members": [{"member": "e⁻ + BMe2(dmp) → BMe(dmp)⁺ + CH3 + 2 e⁻", "ωB97M-V": 8.13, "PBE0-D3(BJ)": 8.05, "r²SCAN-D4": 7.91, "B2GP-PLYP-D3(BJ)": 8.0, "CCSD(T)": 8.21}, {"member": "e⁻ + AlMe2(dmp) → AlMe(dmp)⁺ + CH3 + 2 e⁻", "ωB97M-V": 8.32, "PBE0-D3(BJ)": 8.22, "r²SCAN-D4": 8.15, "B2GP-PLYP-D3(BJ)": 8.21, "CCSD(T)": 8.37}, {"member": "e⁻ + GaMe2(dmp) → GaMe(dmp)⁺ + CH3 + 2 e⁻", "ωB97M-V": 8.02, "PBE0-D3(BJ)": 7.9, "r²SCAN-D4": 7.83, "B2GP-PLYP-D3(BJ)": 7.93}, {"member": "e⁻ + InMe2(dmp) → InMe(dmp)⁺ + CH3 + 2 e⁻", "ωB97M-V": 7.75, "PBE0-D3(BJ)": 7.58, "r²SCAN-D4": 7.49, "B2GP-PLYP-D3(BJ)": 7.6, "CCSD(T)": 7.75}], "agreement": {"margin": 0.05, "all methods": {"on_each_member's_sign": {"agree": 4, "disagree": 0}, "on_each_pair's_order": {"agree": 6, "disagree": 0}}, "PBE0-D3(BJ) against ωB97M-V": {"on_each_member's_sign": {"agree": 4, "disagree": 0}, "on_each_pair's_order": {"agree": 6, "disagree": 0}, "mean_difference": -0.117, "mean_absolute_difference_as_percent_of_the_mean_size": 1.5, "mean_absolute_difference_in_changes_between_members_as_percent_of_their_mean_size": 15.9}, "r²SCAN-D4 against ωB97M-V": {"on_each_member's_sign": {"agree": 4, "disagree": 0}, "on_each_pair's_order": {"agree": 6, "disagree": 0}, "mean_difference": -0.21, "mean_absolute_difference_as_percent_of_the_mean_size": 2.6, "mean_absolute_difference_in_changes_between_members_as_percent_of_their_mean_size": 16.5}, "B2GP-PLYP-D3(BJ) against ωB97M-V": {"on_each_member's_sign": {"agree": 4, "disagree": 0}, "on_each_pair's_order": {"agree": 6, "disagree": 0}, "mean_difference": -0.12, "mean_absolute_difference_as_percent_of_the_mean_size": 1.5, "mean_absolute_difference_in_changes_between_members_as_percent_of_their_mean_size": 11.0}, "CCSD(T) against ωB97M-V": {"on_each_member's_sign": {"agree": 3, "disagree": 0}, "on_each_pair's_order": {"agree": 3, "disagree": 0}, "mean_difference": 0.0433, "mean_absolute_difference_as_percent_of_the_mean_size": 0.5, "mean_absolute_difference_in_changes_between_members_as_percent_of_their_mean_size": 14.0}}}, {"quantity": "the threshold at 0 K of dissociative attachment, with the electron on what remains, in eV", "methods_and_checks": ["A threshold is the least energy that an electron has to bring for the parts at rest, with no barrier or resonance calculated, and a negative one means that the step gives out energy. Single points in PySCF, in a triple-zeta basis with diffuse functions (quadruple zeta for CCSD(T)), on ωB97X-D3(BJ) structures, with a shared spin–orbit shift and, unless the value is vertical, zero-point energy. A member may never have been made. Each ion has the lowest form that any start reached. Other isomers weren't searched for, and may lie lower. Thresholds of attachment aren't checked against measurements."], "members": [{"member": "e⁻ + AlMe2(dmp) → AlMe(dmp)⁻ + CH3", "ωB97M-V": 3.5, "PBE0-D3(BJ)": 3.39, "r²SCAN-D4": 3.28, "B2GP-PLYP-D3(BJ)": 3.47, "CCSD(T)": 3.37}, {"member": "e⁻ + GaMe2(dmp) → GaMe(dmp)⁻ + CH3", "ωB97M-V": 2.85, "PBE0-D3(BJ)": 2.81, "r²SCAN-D4": 2.65, "B2GP-PLYP-D3(BJ)": 2.88}, {"member": "e⁻ + InMe2(dmp) → InMe(dmp)⁻ + CH3", "ωB97M-V": 2.0, "PBE0-D3(BJ)": 1.92, "r²SCAN-D4": 1.71, "B2GP-PLYP-D3(BJ)": 1.93, "CCSD(T)": 1.94}], "agreement": {"margin": 0.05, "all methods": {"on_each_member's_sign": {"agree": 3, "disagree": 0}, "on_each_pair's_order": {"agree": 3, "disagree": 0}}, "PBE0-D3(BJ) against ωB97M-V": {"on_each_member's_sign": {"agree": 3, "disagree": 0}, "on_each_pair's_order": {"agree": 3, "disagree": 0}, "mean_difference": -0.0767, "mean_absolute_difference_as_percent_of_the_mean_size": 2.8, "mean_absolute_difference_in_changes_between_members_as_percent_of_their_mean_size": 4.7}, "r²SCAN-D4 against ωB97M-V": {"on_each_member's_sign": {"agree": 3, "disagree": 0}, "on_each_pair's_order": {"agree": 3, "disagree": 0}, "mean_difference": -0.237, "mean_absolute_difference_as_percent_of_the_mean_size": 8.5, "mean_absolute_difference_in_changes_between_members_as_percent_of_their_mean_size": 6.0}, "B2GP-PLYP-D3(BJ) against ωB97M-V": {"on_each_member's_sign": {"agree": 3, "disagree": 0}, "on_each_pair's_order": {"agree": 3, "disagree": 0}, "mean_difference": -0.0233, "mean_absolute_difference_as_percent_of_the_mean_size": 1.6, "mean_absolute_difference_in_changes_between_members_as_percent_of_their_mean_size": 6.7}, "CCSD(T) against ωB97M-V": {"on_each_member's_sign": {"agree": 2, "disagree": 0}, "on_each_pair's_order": {"agree": 1, "disagree": 0}, "mean_difference": -0.095, "mean_absolute_difference_as_percent_of_the_mean_size": 3.5, "mean_absolute_difference_in_changes_between_members_as_percent_of_their_mean_size": 4.7}}}]}